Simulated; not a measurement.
{"material": "amorphous Al₀.₉Ge₀.₁O₁.₅₅ on Ge", "family": "amorphous insulators on silicon, germanium and other cubic channels", "design": {"channel": "Ge", "host": "Al", "guest": "Ge", "share": 0.1, "nitrogen": 0}, "what": "one periodic stack of amorphous Al₀.₉Ge₀.₁O₁.₅₅ and Ge(001), with two interfaces", "formula": "Al54Ge94O109", "method": "A stack is periodic, with two abrupt interfaces on Ge(001), and has no native oxide, interlayer, hydrogen or fixed charge. The insulator has just enough extra anions to take the electrons of the faces' cut bonds. The insulator was melted and quenched between the faces by the learned potential PET-MAD, with every mass set to 25 u, under restraints that keep the channel whole, its back bonds free of anions, the anions apart and the film unpolarised. Then r²SCAN relaxed it for up to about eight steps at one k-point, with the channel's inner planes held, and lined up the two sides by the potentials at their atoms. The insulator's edges are medians over 6 cells of the glass alone, which PET-MAD quenched and r²SCAN relaxed. They are from PBE0 with 1/ε∞ of exact exchange, in one snapshot of PET-MAD's zero-point and 300 K vibrations. The channel's edges are HSE06's at r²SCAN's lattice, with the valence edge raised as spin–orbit coupling raises r²SCAN's. The code is our DFT code, but for the channel's lattice and spin–orbit shift and the glass's ε∞, which are VASP's.", "check_against_measurements": {"summary": "This method failed its check, against internal photoemission from one group on 12 channels and photoemission from seven groups on silicon. Between channels, a change in the insulator's conduction edge over the channel's valence edge was 0.68 eV off (root mean square), where 0.5 was allowed and predicting no change gives 0.70. A change of insulator was 0.69 eV off for electrons, against 0.64, and 0.87 for holes, against 0.92. Without silica, both were about twice as far off as predicting no change. Against internal photoemission, the conduction edges of insulators other than silica lay 0.5 eV too low on silicon, on average, and 0.5 eV too high on germanium. Barriers for holes were 0.7 eV too high on average, and Al₂O₃'s and HfO₂'s on silicon 0.9 to 2.3 eV too high. Nine of the alloy channels weren't compared, SiGe among them. The channel's gap, which the barrier for electrons subtracts, is unchecked, as are the density, the permittivity and the bonds.", "properties": {}}, "caveats": ["The potential feels no long-range field, and it sets where the ions near the interface end up, and so the interface's dipole. Melting eight pairs again in r²SCAN moved their mean barriers by up to 0.7 eV, and the standard errors leave that out.", "A stack has a gap if r²SCAN gives it over 0.3 eV at its one k-point. The others are averaged in, and the mean is unsound if they are the majority.", "By our own rule, a cell is partly crystallised if its cations' strongest Bragg peak is over half a perfect crystal's. Glassy ones have 0.15 to 0.4 of it, and some lie between.", "The hybrid's gaps of these glasses can miss those of real films by about 2 eV either way. Silica's is 9.9 eV against a measured 8.9 (Afanas'ev and Stesmans, 2000)."], "against_photoemission": "This very pair wasn't compared. In the check's Al₂O₃ on Ge, the insulator's conduction edge over the channel's valence edge is 0.58 eV above one group's measured value, and the barrier for holes is 0.48 eV above what follows from that group's gap of the insulator. This design may miss by another amount.", "this_stack": {"electron_barrier_ev": 2.311, "hole_barrier_ev": 4.08, "r2scan_gap_at_one_k_point_ev": 0.479}, "mean_of_all_stacks": {"electron_barrier_ev": 2.369, "hole_barrier_ev": 4.023, "percent_with_a_gap": 90.0}, "partly_crystallised": false, "strongest_bragg_peak_of_the_cations": 0.23, "mean_atom_of_the_channel_faces": {"bonds_to_insulator_anions": 2.25, "bonds_to_insulator_cations": 0.0, "bonds_along_the_face": 0.0, "share_with_under_four_bonds": 0.0}, "largest_force_left_ev_angstrom": 0.131, "quench_ps": 13.8, "structure_from_learned_potential": {"lattice_angstrom": [[11.361, 0.0, 0.0], [0.0, 11.361, 0.0], [0.0, 0.0, 32.172]], "sites_fractional": [["Ge", 0.989, 0.9631, 0.4496], ["Ge", 0.269, 0.2605, 0.4351], ["Ge", 0.9968, 0.4864, 0.4429], ["Ge", 0.2387, 0.7313, 0.4423], ["Ge", 0.531, 0.0072, 0.4442], ["Ge", 0.7201, 0.2415, 0.4495], ["Ge", 0.4441, 0.4917, 0.4582], ["Ge", 0.7672, 0.7472, 0.4326], ["Ge", 0.1316, 0.3787, 0.3947], ["Ge", 0.3829, 0.1096, 0.3988], ["Ge", 0.1287, 0.8727, 0.3984], ["Ge", 0.3797, 0.6234, 0.3995], ["Ge", 0.6088, 0.3888, 0.4015], ["Ge", 0.8714, 0.1194, 0.406], ["Ge", 0.6371, 0.8802, 0.3954], ["Ge", 0.8771, 0.6049, 0.3911], ["Ge", 0.9973, 0.2464, 0.3566], ["Ge", 0.2498, 0.9986, 0.3541], ["Ge", 0.0008, 0.7476, 0.3534], ["Ge", 0.2554, 0.5042, 0.3525], ["Ge", 0.5022, 0.2481, 0.3553], ["Ge", 0.7559, 0.0074, 0.3532], ["Ge", 0.5042, 0.7526, 0.3553], ["Ge", 0.7417, 0.4881, 0.3517], ["Ge", 0.125, 0.125, 0.309], ["Ge", 0.375, 0.375, 0.309], ["Ge", 0.125, 0.625, 0.309], ["Ge", 0.375, 0.875, 0.309], ["Ge", 0.625, 0.125, 0.309], ["Ge", 0.875, 0.375, 0.309], ["Ge", 0.625, 0.625, 0.309], ["Ge", 0.875, 0.875, 0.309], ["Ge", 0.0, 0.0, 0.2648], ["Ge", 0.25, 0.25, 0.2648], ["Ge", 0.0, 0.5, 0.2648], ["Ge", 0.25, 0.75, 0.2648], ["Ge", 0.5, 0.0, 0.2648], ["Ge", 0.75, 0.25, 0.2648], ["Ge", 0.5, 0.5, 0.2648], ["Ge", 0.75, 0.75, 0.2648], ["Ge", 0.125, 0.375, 0.2207], ["Ge", 0.375, 0.125, 0.2207], ["Ge", 0.125, 0.875, 0.2207], ["Ge", 0.375, 0.625, 0.2207], ["Ge", 0.625, 0.375, 0.2207], ["Ge", 0.875, 0.125, 0.2207], ["Ge", 0.625, 0.875, 0.2207], ["Ge", 0.875, 0.625, 0.2207], ["Ge", 0.0, 0.25, 0.1766], ["Ge", 0.25, 0.0, 0.1766], ["Ge", 0.0, 0.75, 0.1766], ["Ge", 0.25, 0.5, 0.1766], ["Ge", 0.5, 0.25, 0.1766], ["Ge", 0.75, 0.0, 0.1766], ["Ge", 0.5, 0.75, 0.1766], ["Ge", 0.75, 0.5, 0.1766], ["Ge", 0.125, 0.125, 0.1324], ["Ge", 0.375, 0.375, 0.1324], ["Ge", 0.125, 0.625, 0.1324], ["Ge", 0.375, 0.875, 0.1324], ["Ge", 0.625, 0.125, 0.1324], ["Ge", 0.875, 0.375, 0.1324], ["Ge", 0.625, 0.625, 0.1324], ["Ge", 0.875, 0.875, 0.1324], ["Ge", 0.0019, 0.9987, 0.0851], ["Ge", 0.2472, 0.25, 0.0875], ["Ge", 0.9949, 0.5067, 0.091], ["Ge", 0.2542, 0.7448, 0.086], ["Ge", 0.4945, 0.0118, 0.085], ["Ge", 0.7499, 0.2464, 0.0878], ["Ge", 0.5105, 0.4995, 0.0902], ["Ge", 0.7485, 0.7557, 0.0863], ["Ge", 0.11, 0.3753, 0.05], ["Ge", 0.3702, 0.145, 0.0366], ["Ge", 0.1378, 0.8785, 0.041], ["Ge", 0.3967, 0.6202, 0.0422], ["Ge", 0.6403, 0.3878, 0.0449], ["Ge", 0.8661, 0.119, 0.0421], ["Ge", 0.6261, 0.8882, 0.0423], ["Ge", 0.8894, 0.6378, 0.0452], ["Ge", 0.9698, 0.274, 0.0065], ["Ge", 0.2651, 0.9914, 0.992], ["Ge", 0.0442, 0.7241, 0.9997], ["Ge", 0.2079, 0.4788, 0.9944], ["Ge", 0.4684, 0.328, 0.0033], ["Ge", 0.7281, 0.0231, 0.9932], ["Ge", 0.4886, 0.7794, 0.9988], ["Ge", 0.7652, 0.5201, 0.0009], ["O", 0.5358, 0.9095, 0.733], ["O", 0.1801, 0.341, 0.6857], ["O", 0.5939, 0.8875, 0.607], ["Al", 0.051, 0.2448, 0.4961], ["Al", 0.903, 0.282, 0.7899], ["O", 0.5233, 0.7561, 0.6805], ["O", 0.9104, 0.416, 0.5612], ["Al", 0.8958, 0.9925, 0.6598], ["O", 0.7597, 0.9536, 0.8487], ["O", 0.7817, 0.2251, 0.598], ["Al", 0.8231, 0.7791, 0.7972], ["Al", 0.7022, 0.2902, 0.8675], ["Al", 0.6773, 0.5253, 0.8472], ["O", 0.5894, 0.3407, 0.7628], ["Al", 0.6327, 0.6151, 0.511], ["Al", 0.0321, 0.1633, 0.5911], ["O", 0.1724, 0.6308, 0.9932], ["O", 0.0588, 0.8744, 0.5005], ["Al", 0.0894, 0.9095, 0.8219], ["O", 0.2782, 0.0229, 0.5163], ["O", 0.7224, 0.2887, 0.5097], ["Al", 0.4329, 0.8777, 0.6941], ["O", 0.5321, 0.7676, 0.9461], ["O", 0.1459, 0.4383, 0.5281], ["Al", 0.1313, 0.9996, 0.5205], ["O", 0.8101, 0.5517, 0.9423], ["O", 0.5859, 0.3858, 0.859], ["O", 0.6106, 0.6621, 0.7473], ["O", 0.2951, 0.1673, 0.6346], ["O", 0.7517, 0.4925, 0.725], ["O", 0.9683, 0.2633, 0.741], ["O", 0.996, 0.3917, 0.9016], ["O", 0.6254, 0.3949, 0.5797], ["O", 0.8018, 0.436, 0.8671], ["Al", 0.228, 0.3077, 0.6254], ["Al", 0.5864, 0.961, 0.7821], ["Al", 0.8098, 0.025, 0.7393], ["Al", 0.7486, 0.4536, 0.6731], ["Al", 0.5151, 0.7448, 0.5901], ["O", 0.4264, 0.6438, 0.6241], ["O", 0.6719, 0.0855, 0.7582], ["Ge", 0.215, 0.5562, 0.7879], ["Al", 0.6171, 0.2184, 0.9379], ["O", 0.7984, 0.0938, 0.687], ["Al", 0.4185, 0.1442, 0.668], ["O", 0.7094, 0.3064, 0.6648], ["O", 0.7472, 0.8749, 0.761], ["O", 0.9873, 0.7451, 0.9503], ["Al", 0.2869, 0.5745, 0.6256], ["Ge", 0.8343, 0.0786, 0.8341], ["O", 0.7784, 0.2268, 0.8244], ["O", 0.6237, 0.124, 0.4615], ["O", 0.4349, 0.9905, 0.6579], ["O", 0.7519, 0.7781, 0.6828], ["Al", 0.58, 0.4909, 0.7524], ["Al", 0.5821, 0.359, 0.5267], ["Al", 0.6941, 0.5398, 0.5997], ["O", 0.1738, 0.2141, 0.8915], ["O", 0.0057, 0.652, 0.5432], ["O", 0.3254, 0.426, 0.6387], ["O", 0.4433, 0.3095, 0.5232], ["O", 0.6202, 0.1326, 0.9824], ["Al", 0.721, 0.9095, 0.9008], ["Al", 0.6404, 0.2784, 0.617], ["O", 0.0745, 0.3022, 0.6096], ["O", 0.0179, 0.2962, 0.8274], ["O", 0.9207, 0.9325, 0.7101], ["O", 0.1218, 0.9222, 0.7697], ["O", 0.5668, 0.8367, 0.8138], ["O", 0.1584, 0.7827, 0.8452], ["O", 0.366, 0.4822, 0.0084], ["O", 0.2083, 0.266, 0.4873], ["Al", 0.5065, 0.6046, 0.67], ["Al", 0.3128, 0.7503, 0.8399], ["O", 0.6214, 0.5185, 0.651], ["O", 0.2881, 0.8492, 0.7059], ["Al", 0.0012, 0.7263, 0.4899], ["O", 0.0149, 0.5062, 0.7217], ["O", 0.0575, 0.0883, 0.4814], ["O", 0.5816, 0.4795, 0.4894], ["O", 0.3785, 0.0307, 0.8912], ["Ge", 0.1217, 0.5557, 0.56], ["O", 0.8996, 0.0775, 0.7843], ["O", 0.1365, 0.0629, 0.5724], ["Al", 0.8782, 0.5362, 0.7517], ["O", 0.1933, 0.0144, 0.9454], ["O", 0.8293, 0.5048, 0.6277], ["Al", 0.5168, 0.0166, 0.6123], ["Al", 0.8864, 0.6747, 0.9193], ["O", 0.394, 0.8112, 0.5615], ["Al", 0.555, 0.1944, 0.7575], ["O", 0.3172, 0.6008, 0.8235], ["Al", 0.0614, 0.1725, 0.856], ["O", 0.7785, 0.98, 0.9448], ["O", 0.6408, 0.6127, 0.9867], ["O", 0.348, 0.5214, 0.5021], ["O", 0.2656, 0.2751, 0.5696], ["Al", 0.9676, 0.4252, 0.6159], ["O", 0.3859, 0.8956, 0.9737], ["O", 0.951, 0.6127, 0.8751], ["O", 0.5117, 0.0814, 0.8091], ["O", 0.5412, 0.1662, 0.6284], ["O", 0.5158, 0.6486, 0.5431], ["Ge", 0.0395, 0.3543, 0.7071], ["O", 0.9118, 0.5786, 0.4807], ["O", 0.9306, 0.3473, 0.6662], ["O", 0.1689, 0.6802, 0.7537], ["Al", 0.3984, 0.936, 0.5288], ["Al", 0.2914, 0.122, 0.5748], ["O", 0.3055, 0.7632, 0.4903], ["O", 0.3408, 0.8263, 0.7934], ["O", 0.9598, 0.1165, 0.6358], ["O", 0.2579, 0.6218, 0.5717], ["Al", 0.6364, 0.7915, 0.7198], ["O", 0.5951, 0.5783, 0.8925], ["O", 0.2448, 0.4478, 0.7526], ["O", 0.5054, 0.3238, 0.9498], ["O", 0.0099, 0.7204, 0.6803], ["Al", 0.6435, 0.663, 0.9344], ["O", 0.6744, 0.7078, 0.4729], ["Al", 0.8529, 0.4047, 0.9249], ["O", 0.9621, 0.3482, 0.47], ["Ge", 0.2358, 0.832, 0.7552], ["O", 0.8922, 0.8175, 0.4603], ["Al", 0.4397, 0.879, 0.9162], ["O", 0.0798, 0.55, 0.8179], ["O", 0.3941, 0.3527, 0.4414], ["O", 0.8828, 0.4416, 0.7945], ["O", 0.6634, 0.6923, 0.6039], ["O", 0.5017, 0.9333, 0.4896], ["O", 0.1405, 0.0328, 0.8503], ["O", 0.1075, 0.6509, 0.4583], ["O", 0.9553, 0.817, 0.8237], ["Al", 0.8955, 0.7802, 0.7069], ["Al", 0.838, 0.214, 0.655], ["Al", 0.9611, 0.4499, 0.8474], ["O", 0.7415, 0.668, 0.8238], ["Al", 0.1071, 0.632, 0.7039], ["O", 0.8449, 0.903, 0.6212], ["O", 0.9644, 0.2013, 0.5417], ["O", 0.4262, 0.043, 0.5703], ["Al", 0.5955, 0.6956, 0.8006], ["Al", 0.1146, 0.3179, 0.9266], ["O", 0.8787, 0.3879, 0.9828], ["Ge", 0.4698, 0.4619, 0.8874], ["Al", 0.8332, 0.2817, 0.5497], ["O", 0.2357, 0.5896, 0.6784], ["Al", 0.0387, 0.689, 0.8409], ["O", 0.7475, 0.2911, 0.9221], ["O", 0.5712, 0.9397, 0.8951], ["Al", 0.724, 0.8163, 0.6286], ["O", 0.4502, 0.1829, 0.7175], ["O", 0.0877, 0.5286, 0.6124], ["O", 0.0556, 0.2287, 0.9652], ["O", 0.8869, 0.6918, 0.7548], ["Al", 0.3621, 0.6715, 0.5305], ["O", 0.6033, 0.1689, 0.8858], ["O", 0.7436, 0.5706, 0.5452], ["O", 0.3695, 0.7783, 0.8868], ["O", 0.5654, 0.5443, 0.8071], ["Al", 0.231, 0.0652, 0.8963], ["Al", 0.3034, 0.4537, 0.6998], ["O", 0.7555, 0.7581, 0.912], ["Al", 0.5124, 0.0589, 0.8635], ["O", 0.2152, 0.4187, 0.9454], ["Al", 0.296, 0.362, 0.5243], ["Al", 0.8875, 0.5441, 0.5327], ["O", 0.9323, 0.1082, 0.8736], ["O", 0.4543, 0.5094, 0.7111]]}, "structure_after_r2scan": {"lattice_angstrom": [[11.361, 0.0, 0.0], [0.0, 11.361, 0.0], [0.0, 0.0, 32.172]], "sites_fractional": [["Ge", 0.9831, 0.9629, 0.4482], ["Ge", 0.2649, 0.2633, 0.4341], ["Ge", 0.9865, 0.4853, 0.4409], ["Ge", 0.2304, 0.734, 0.4418], ["Ge", 0.5261, 0.0078, 0.444], ["Ge", 0.7119, 0.2428, 0.4472], ["Ge", 0.4318, 0.4958, 0.4587], ["Ge", 0.7606, 0.7473, 0.4322], ["Ge", 0.1264, 0.3792, 0.3946], ["Ge", 0.3788, 0.1111, 0.3993], ["Ge", 0.124, 0.8759, 0.3981], ["Ge", 0.373, 0.626, 0.4002], ["Ge", 0.6056, 0.3931, 0.4006], ["Ge", 0.8648, 0.1196, 0.4066], ["Ge", 0.6328, 0.8813, 0.3954], ["Ge", 0.8698, 0.605, 0.3909], ["Ge", 0.9938, 0.2447, 0.3562], ["Ge", 0.2489, 0.9985, 0.3534], ["Ge", 0.9989, 0.746, 0.3535], ["Ge", 0.2536, 0.5026, 0.3524], ["Ge", 0.5021, 0.2477, 0.3551], ["Ge", 0.7538, 0.0066, 0.3526], ["Ge", 0.502, 0.751, 0.355], ["Ge", 0.7394, 0.4862, 0.3503], ["Ge", 0.125, 0.125, 0.309], ["Ge", 0.375, 0.375, 0.309], ["Ge", 0.125, 0.625, 0.309], ["Ge", 0.375, 0.875, 0.309], ["Ge", 0.625, 0.125, 0.309], ["Ge", 0.875, 0.375, 0.309], ["Ge", 0.625, 0.625, 0.309], ["Ge", 0.875, 0.875, 0.309], ["Ge", 0.0, 0.0, 0.2648], ["Ge", 0.25, 0.25, 0.2648], ["Ge", 0.0, 0.5, 0.2648], ["Ge", 0.25, 0.75, 0.2648], ["Ge", 0.5, 0.0, 0.2648], ["Ge", 0.75, 0.25, 0.2648], ["Ge", 0.5, 0.5, 0.2648], ["Ge", 0.75, 0.75, 0.2648], ["Ge", 0.125, 0.375, 0.2207], ["Ge", 0.375, 0.125, 0.2207], ["Ge", 0.125, 0.875, 0.2207], ["Ge", 0.375, 0.625, 0.2207], ["Ge", 0.625, 0.375, 0.2207], ["Ge", 0.875, 0.125, 0.2207], ["Ge", 0.625, 0.875, 0.2207], ["Ge", 0.875, 0.625, 0.2207], ["Ge", 0.0, 0.25, 0.1766], ["Ge", 0.25, 0.0, 0.1766], ["Ge", 0.0, 0.75, 0.1766], ["Ge", 0.25, 0.5, 0.1766], ["Ge", 0.5, 0.25, 0.1766], ["Ge", 0.75, 0.0, 0.1766], ["Ge", 0.5, 0.75, 0.1766], ["Ge", 0.75, 0.5, 0.1766], ["Ge", 0.125, 0.125, 0.1324], ["Ge", 0.375, 0.375, 0.1324], ["Ge", 0.125, 0.625, 0.1324], ["Ge", 0.375, 0.875, 0.1324], ["Ge", 0.625, 0.125, 0.1324], ["Ge", 0.875, 0.375, 0.1324], ["Ge", 0.625, 0.625, 0.1324], ["Ge", 0.875, 0.875, 0.1324], ["Ge", 0.0007, 0.9985, 0.0856], ["Ge", 0.2453, 0.2502, 0.0877], ["Ge", 0.994, 0.507, 0.0912], ["Ge", 0.2524, 0.7438, 0.0862], ["Ge", 0.494, 0.0113, 0.0853], ["Ge", 0.7489, 0.2451, 0.0879], ["Ge", 0.5101, 0.4995, 0.09], ["Ge", 0.748, 0.7554, 0.0867], ["Ge", 0.1062, 0.3734, 0.0498], ["Ge", 0.3671, 0.143, 0.0369], ["Ge", 0.1338, 0.8759, 0.0411], ["Ge", 0.3926, 0.6174, 0.0423], ["Ge", 0.638, 0.3849, 0.045], ["Ge", 0.8636, 0.1162, 0.0417], ["Ge", 0.6215, 0.884, 0.0423], ["Ge", 0.8855, 0.6351, 0.0449], ["Ge", 0.9648, 0.2722, 0.0062], ["Ge", 0.2621, 0.989, 0.993], ["Ge", 0.0412, 0.7204, 0.9998], ["Ge", 0.204, 0.4756, 0.9941], ["Ge", 0.4653, 0.3257, 0.0047], ["Ge", 0.722, 0.0201, 0.9938], ["Ge", 0.4822, 0.7759, 0.9991], ["Ge", 0.7606, 0.5167, 0.0014], ["O", 0.5255, 0.9034, 0.7333], ["O", 0.1711, 0.3376, 0.685], ["O", 0.5838, 0.8836, 0.6076], ["Al", 0.0439, 0.2449, 0.4943], ["Al", 0.8948, 0.2704, 0.7887], ["O", 0.51, 0.7504, 0.6809], ["O", 0.9013, 0.4148, 0.5604], ["Al", 0.8868, 0.9893, 0.6596], ["O", 0.7473, 0.9512, 0.8489], ["O", 0.7717, 0.2227, 0.5962], ["Al", 0.8121, 0.7714, 0.797], ["Al", 0.6897, 0.2866, 0.868], ["Al", 0.6654, 0.52, 0.8473], ["O", 0.5756, 0.3342, 0.7629], ["Al", 0.6239, 0.6162, 0.5104], ["Al", 0.0232, 0.1614, 0.5896], ["O", 0.1696, 0.6276, 0.9928], ["O", 0.0527, 0.8742, 0.4997], ["Al", 0.0783, 0.9018, 0.8233], ["O", 0.2726, 0.0232, 0.5155], ["O", 0.7145, 0.2903, 0.5082], ["Al", 0.4211, 0.873, 0.6948], ["O", 0.5256, 0.7612, 0.9464], ["O", 0.1372, 0.4376, 0.529], ["Al", 0.1252, 0.9996, 0.5191], ["O", 0.8003, 0.5482, 0.9418], ["O", 0.573, 0.3823, 0.8602], ["O", 0.5989, 0.6555, 0.7472], ["O", 0.2868, 0.165, 0.6346], ["O", 0.7402, 0.4854, 0.7244], ["O", 0.9635, 0.2569, 0.7402], ["O", 0.9858, 0.3865, 0.9007], ["O", 0.6145, 0.3919, 0.5787], ["O", 0.7901, 0.4303, 0.8665], ["Al", 0.2194, 0.3048, 0.6247], ["Al", 0.5801, 0.9541, 0.7822], ["Al", 0.7998, 0.0224, 0.7389], ["Al", 0.737, 0.449, 0.6723], ["Al", 0.5053, 0.7421, 0.59], ["O", 0.4157, 0.6406, 0.6236], ["O", 0.662, 0.0805, 0.7573], ["Ge", 0.2033, 0.55, 0.7881], ["Al", 0.6082, 0.214, 0.9387], ["O", 0.7915, 0.0925, 0.6867], ["Al", 0.4082, 0.1395, 0.6686], ["O", 0.6996, 0.3021, 0.6632], ["O", 0.7368, 0.8706, 0.762], ["O", 0.982, 0.7375, 0.9504], ["Al", 0.2749, 0.5735, 0.6254], ["Ge", 0.8219, 0.0761, 0.8344], ["O", 0.7659, 0.2224, 0.8254], ["O", 0.6144, 0.1283, 0.4607], ["O", 0.4234, 0.9856, 0.6583], ["O", 0.7396, 0.7722, 0.6832], ["Al", 0.5668, 0.484, 0.7525], ["Al", 0.5736, 0.359, 0.525], ["Al", 0.6842, 0.5363, 0.5989], ["O", 0.1648, 0.2092, 0.8912], ["O", 0.9956, 0.6515, 0.5427], ["O", 0.3143, 0.4252, 0.6379], ["O", 0.4343, 0.3105, 0.5212], ["O", 0.6136, 0.1293, 0.9833], ["Al", 0.7122, 0.9059, 0.9012], ["Al", 0.6299, 0.2742, 0.6157], ["O", 0.0661, 0.2995, 0.6087], ["O", 0.0066, 0.287, 0.8272], ["O", 0.9081, 0.9279, 0.7103], ["O", 0.1101, 0.9164, 0.7712], ["O", 0.556, 0.8304, 0.8139], ["O", 0.1462, 0.7744, 0.8463], ["O", 0.3623, 0.4773, 0.0084], ["O", 0.2012, 0.2693, 0.4863], ["Al", 0.4952, 0.5992, 0.6694], ["Al", 0.301, 0.7429, 0.8411], ["O", 0.6103, 0.5143, 0.6501], ["O", 0.2764, 0.8461, 0.7071], ["Al", 0.9947, 0.7256, 0.4891], ["O", 0.0032, 0.5013, 0.7206], ["O", 0.0536, 0.0891, 0.4798], ["O", 0.5716, 0.4816, 0.4882], ["O", 0.3694, 0.0253, 0.8907], ["Ge", 0.111, 0.556, 0.5601], ["O", 0.8877, 0.0806, 0.7842], ["O", 0.1292, 0.0624, 0.5712], ["Al", 0.8667, 0.5282, 0.7511], ["O", 0.189, 0.0129, 0.9467], ["O", 0.8186, 0.5004, 0.6273], ["Al", 0.5056, 0.0121, 0.6129], ["Al", 0.8788, 0.6705, 0.9194], ["O", 0.3855, 0.8107, 0.5614], ["Al", 0.5436, 0.1871, 0.7584], ["O", 0.3037, 0.5934, 0.8247], ["Al", 0.0518, 0.1651, 0.8563], ["O", 0.7695, 0.979, 0.9446], ["O", 0.6348, 0.6068, 0.9872], ["O", 0.3366, 0.5215, 0.5029], ["O", 0.26, 0.2733, 0.5694], ["Al", 0.958, 0.4227, 0.6152], ["O", 0.382, 0.8929, 0.974], ["O", 0.9388, 0.6067, 0.875], ["O", 0.5049, 0.0754, 0.8092], ["O", 0.5324, 0.1611, 0.629], ["O", 0.5062, 0.6481, 0.5425], ["Ge", 0.0302, 0.3495, 0.706], ["O", 0.9047, 0.5774, 0.4799], ["O", 0.9214, 0.3423, 0.6651], ["O", 0.1561, 0.6749, 0.7543], ["Al", 0.3915, 0.9345, 0.5281], ["Al", 0.284, 0.1201, 0.574], ["O", 0.2997, 0.7644, 0.4898], ["O", 0.3285, 0.8182, 0.7945], ["O", 0.9486, 0.1118, 0.6336], ["O", 0.2462, 0.624, 0.5718], ["Al", 0.6236, 0.7847, 0.7198], ["O", 0.5864, 0.5749, 0.8929], ["O", 0.2346, 0.4444, 0.7521], ["O", 0.4971, 0.3205, 0.9509], ["O", 0.9996, 0.7182, 0.6806], ["Al", 0.6386, 0.6571, 0.935], ["O", 0.6693, 0.7111, 0.4736], ["Al", 0.8434, 0.4009, 0.9245], ["O", 0.9537, 0.3465, 0.4681], ["Ge", 0.2238, 0.8265, 0.7562], ["O", 0.8879, 0.8162, 0.4589], ["Al", 0.4317, 0.8729, 0.9167], ["O", 0.0675, 0.542, 0.8177], ["O", 0.3893, 0.3571, 0.4395], ["O", 0.8732, 0.4315, 0.7933], ["O", 0.6535, 0.6886, 0.6036], ["O", 0.4981, 0.9345, 0.4899], ["O", 0.13, 0.0247, 0.8517], ["O", 0.1018, 0.6516, 0.458], ["O", 0.9436, 0.8098, 0.8238], ["Al", 0.8837, 0.7753, 0.707], ["Al", 0.8284, 0.2106, 0.6534], ["Al", 0.949, 0.4406, 0.8462], ["O", 0.7295, 0.6614, 0.8235], ["Al", 0.0955, 0.6282, 0.704], ["O", 0.8349, 0.8968, 0.6221], ["O", 0.9569, 0.2014, 0.5401], ["O", 0.4179, 0.0402, 0.5704], ["Al", 0.5832, 0.689, 0.8005], ["Al", 0.1057, 0.3148, 0.9259], ["O", 0.8717, 0.3851, 0.9822], ["Ge", 0.4598, 0.4598, 0.8893], ["Al", 0.8245, 0.2804, 0.5481], ["O", 0.2243, 0.5871, 0.6784], ["Al", 0.0268, 0.6809, 0.8409], ["O", 0.7367, 0.2884, 0.9225], ["O", 0.5622, 0.935, 0.8959], ["Al", 0.7135, 0.8115, 0.6289], ["O", 0.4385, 0.1732, 0.7186], ["O", 0.077, 0.5275, 0.6124], ["O", 0.0464, 0.2255, 0.9641], ["O", 0.8744, 0.6845, 0.7544], ["Al", 0.3516, 0.6719, 0.5305], ["O", 0.5917, 0.1649, 0.8866], ["O", 0.7339, 0.5677, 0.5445], ["O", 0.3586, 0.7736, 0.8877], ["O", 0.5533, 0.5379, 0.8072], ["Al", 0.2224, 0.0606, 0.8968], ["Al", 0.2917, 0.4507, 0.6993], ["O", 0.7486, 0.7555, 0.9129], ["Al", 0.5038, 0.0533, 0.8638], ["O", 0.2065, 0.4151, 0.9451], ["Al", 0.2867, 0.3619, 0.5242], ["Al", 0.8782, 0.5429, 0.5316], ["O", 0.9225, 0.1005, 0.8735], ["O", 0.4432, 0.5034, 0.7104]]}, "definitions": "The barrier for holes is the channel's valence edge less the insulator's, and that for electrons is the insulator's conduction edge less the channel's. By our own rule, the glass's valence edge passes over one filled level for every 20 anions, which in oxides usually puts it 0.2 to 0.7 eV under the highest, and with nitrogen can put it further. Its conduction edge passes over up to as many empty levels that are spread over fewer than ten atoms.", "run_times": ["r²SCAN and HSE06 on the channel's crystal in our DFT code (8 atoms): 44 s on 16 vCPUs (Intel Xeon).", "melt, quench and vibrations of the glass with PET-MAD, 6 runs (125 atoms): 2,701 to 3,593 s each on 4 vCPUs (AMD EPYC).", "r²SCAN relaxation of the glass in our DFT code, 6 runs (125 atoms): 142 to 636 s each on 16 vCPUs (AMD EPYC, Intel Xeon).", "levels of the glass in our DFT code, once with HSE06 and twice with dielectric-dependent PBE0, 6 runs (125 atoms): 190 to 408 s each on 16 vCPUs (AMD EPYC, Intel Xeon).", "melt and quench of the insulator on the channel with PET-MAD, 10 runs (257 atoms): 983 to 1,612 s each on 16 vCPUs (AMD EPYC).", "r²SCAN relaxation of the stack in our DFT code, 10 runs (257 atoms): 194 to 451 s each on 16 vCPUs (AMD EPYC, Intel Xeon)."]}